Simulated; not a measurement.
{"formula": "Tm2Mn2O7", "space_group": "Fd-3m", "property": "refractive index and optical absorption", "method": {"name": "r²SCAN+U by independent particles, moved to HSE06's gap, without excitons, local fields, phonons or spin–orbit coupling", "program": "our DFT code", "known_error": "We have no test on magnets or with 4f electrons held in the core, and in our tests on 54 other crystals with direct gaps over 1.2 eV, it missed the refractive index measured below the gap by 3% on average."}, "notes": ["In a magnet one shift for all transitions is crude, and those within an ion's own shell, which colour many such crystals, are missing. The 4f electrons of Tm are held in the core, so every transition from or to them is missing, and the real crystal can absorb light below these onsets.", "The onsets share the error of HSE06's gap. In our tests on 44 magnetic insulators of 3d metals, HSE06 missed the measured gap, mostly an edge of absorption, by 0.7 eV on average, and was usually too wide.", "The remaining notes are on the crystal's structure and ground state.", "Tm is calculated as trivalent, with its 4f electrons held in the core, so their moment and levels are left out. Its PAW file is pslibrary's, regenerated with an added f projector that was set by agreement with VASP.", "Tm's empty 4f level may really lie below the conduction band, and narrow the gap.", "In our tests on oxides, the gap in r²SCAN with a U missed measured ones by 0.5 eV on average, and was about as often too wide as too narrow.", "r²SCAN+U can choose the wrong magnetic order, or give one to a crystal that really has none."], "caution": "Some of these results are doubtful; see the notes after them.", "values": {"refractive_index_at_long_wavelengths": 2.41, "electronic_permittivity": 5.79, "refractive_index_at_589_nm": 2.58, "abbe_number": null, "onset_of_direct_absorption_at_1_per_μm_eV": 2.79, "onset_above_band_gap_eV": 0.05, "onset_of_direct_absorption_at_10_per_μm_eV": 3.31, "direct_absorption_at_589_nm_per_μm": 0, "efficiency_of_an_ideal_solar_cell_0.5_μm_thick_by_direct_absorption_percent": 7.0}, "structure": {"origin_choice": 2, "cell": {"a": 9.812}, "sites": [["Tm", "16c", 0, 0, 0], ["Mn", "16d", 0.5, 0.5, 0.5], ["O", "8a", 0.125, 0.125, 0.125], ["O", "48f", 0.4194, 0.125, 0.125]], "relaxed_in": "r²SCAN+U (U = 1.7 eV on Mn)", "starting_structure": "a calculated one from the Materials Project"}, "ground_state": {"method": "r²SCAN+U", "program": "our DFT code", "energy_above_hull_meV_per_atom": 0, "magnetic_order_without_4f_moments": "ferromagnetic"}, "notes_on_the_results": {"notes": ["Every transition is moved up by 0.86 eV, which makes the least direct gap 2.74 eV, as in HSE06. That is also its band gap.", "The transition across r²SCAN+U's least direct gap, at Γ, is weak: its Kane energy 2|p|²/m is 0.43 eV, as a mean over polarisations. Several states lie at each end, and the Kane energy is summed over those at one end. The first transition at that point whose mean Kane energy is 1 eV or more lies 0.58 eV higher.", "Up to 10 eV, the mean ε₂, smoothed, has 5 peaks, of which the lowest in energy and the most prominent are 4.8 at 3.5 eV, 7.0 at 4.4 eV, 7.5 at 5.0 eV and 3.7 at 9.1 eV.", "The index rises by 0.1717 from 656 to 486 nm, for an Abbe number of 9.2, which doesn't count, since the crystal absorbs at or near those wavelengths.", "Sunlight (AM1.5G) offers 3.7 mA/cm² above the band gap of 2.74 eV, of which a film 500 nm thick on a mirror, with no reflection at its front, absorbs 3.1. With only the radiative loss of a perfect absorber with that gap, a film's efficiency would be 7.0%."]}, "run_times": {"this_property": ["Our DFT code, HSE06 single point with band energies (22 atoms, 3×3×3 k-mesh, bands at 3 k-points, spin-polarised): 2.1 min on 16 vCPUs (AMD EPYC).", "Our DFT code, r²SCAN+U single point with independent-particle optics, 2 runs (22 atoms, 6×6×6 k-mesh, spin-polarised): 52 s (1 k-point for the optics, 70 empty bands) and 10 min (96 empty bands) on 4 vCPUs (AMD EPYC).", "Together these used 77 vCPU-minutes."]}}